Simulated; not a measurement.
{"formula": "Sr2PtSbO6", "space_group": "C2/m", "property": "band gap and magnetic moments under pressure", "method": {"name": "r²SCAN, from cells of slightly less and more volume with the shape and atoms relaxed, at 0 K", "program": "dft", "known_error": "In our tests of r²SCAN on nine mostly stiff crystals without moments, the gap's dE/d ln V was on average 1.0 eV from the measured one and its dE/dP 7 meV per GPa, though a soft crystal's error per GPa can be many times that, and those tests say nothing of a magnet's slopes."}, "notes": ["The slopes leave out spin–orbit coupling, which can change them.", "The remaining notes are on the crystal's structure and ground state.", "With spin–orbit coupling a gap in r²SCAN is usually too narrow, so it needn't be nearer the real one than the gap without.", "The magnetic orders were compared without spin–orbit coupling, which is strong on Pt, and can change which is lowest.", "r²SCAN can choose the wrong magnetic order, or give one to a crystal that really has none."], "caution": "Some of these results are doubtful; see the notes after them.", "structure": {"cell": {"a": 11.077, "b": 5.426, "c": 4.98, "beta": 109.61}, "sites": [["Sr", "4i", 0.2324, 0, 0.7151], ["Pt", "2a", 0, 0, 0], ["Sb", "2d", 0, 0.5, 0.5], ["O", "4i", 0.3261, 0, 0.2334], ["O", "8j", 0.073, 0.2468, 0.2952]], "relaxed_in": "r²SCAN", "starting_structure": "a calculated one from the Alexandria database"}, "values": {"gap_slope_with_pressure_meV_per_GPa": 3.9, "gap_slope_with_log_volume_eV": -0.45, "least_direct_gap_slope_with_log_volume_eV": -0.52, "log_moment_slope_with_log_volume": 0.2, "hydrostatic_bulk_modulus_GPa": 115}, "ground_state": {"method": "r²SCAN", "program": "dft", "energy_above_hull_meV_per_atom": 64, "band_gap_eV": 0.57, "band_gap_with_spin_orbit_eV": 0.4, "magnetic_order": "antiferromagnetic"}, "notes_on_the_results": {"notes": ["With 2% less and more volume (steps of 0.02 in ln V), and the shape and atoms relaxed, in the same magnetic order, the pressure changes by +2.39 and −2.19 GPa, which is a bulk modulus of 115 GPa. Each 1% of volume changes a by 0.52%, b by 0.21% and c by 0.42%, and the angles too.", "The r²SCAN gap changes by +9 meV when squeezed and by −9 meV when stretched, so dE/d ln V is −0.45 eV and dE/dP is 3.9 meV per GPa.", "The least direct gap changes by +11 meV when squeezed and by −10 meV when stretched, so its dE/d ln V is −0.52 eV and its dE/dP is 4.5 meV per GPa.", "The integral of the spin density's size, which is 0.10 μB per atom, changes by −0.41% when squeezed and by +0.40% when stretched, so d ln m/d ln V is 0.20.", "A slope of under 1 eV in the volume is within the method's error, so even its sign is unsure.", "The remaining notes are on the crystal's structure and ground state.", "Without a U, the gap in r²SCAN of a compound with moments on an open d shell can be several times too narrow."]}, "run_times": {"this_property": ["r²SCAN relaxation in a fixed cell, 9 runs (20 atoms, 140 k-points, spin-polarised): from 23 s (3 steps) to 55 s (5 steps) on 16 vCPUs (AMD EPYC), summing to 5.8 min.", "r²SCAN single point with band energies, 3 runs (20 atoms, 140 k-points, bands at 71 k-points, spin-polarised): 30 to 38 s each on 16 vCPUs (AMD EPYC), summing to 1.7 min.", "Together these used 2.0 vCPU-hours."]}}